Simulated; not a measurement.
{"formula": "Ti", "space_group": "P6_3/mmc", "property": "relaxed structure and ground state", "method": {"name": "LDA", "program": "dft", "in_general": "The crystal is relaxed with density functional theory in a plane-wave PAW code, using LDA, the local density approximation, with spin. DFT starts from a learned potential's guess (PET-MAD or PET-OMat) where that lies near the starting structure, and from the starting structure too where the guess goes far. A few collinear magnetic orders are tried wherever a moment survives, and the relaxation keeps the starting symmetry unless such an order lowers it. All this is at 0 K, for perfectly ordered crystals, without zero-point energy, spin–orbit coupling, a Hubbard U or long-range dispersion forces."}, "structure": {"cell": {"a": 2.864, "c": 4.534}, "sites": [["Ti", "2c", "1/3", "2/3", 0.25]], "relaxed_in": "LDA", "starting_structure": "a measured one from the Crystallography Open Database", "before_relaxation": {"space_group": "P6_3/mmc", "cell": {"a": 2.95, "c": 4.686}, "sites": [["Ti", "2c", "1/3", "2/3", 0.25]]}}, "values": {"volume_Å3_per_atom": 16.1, "density_g_per_cm3": 4.94, "formation_energy_eV_per_atom": 0.024, "band_gap_eV": 0.0, "magnetic_order": "none"}, "measured": ["Measured at an unlisted temperature: a = 2.950 Å and c = 4.686 Å (Acta Geologica Sinica 87, 1275, 2013; COD 9017383). The relaxed volume is 8.8% smaller."], "notes_on_the_results": {"notes": ["Relaxed Ti: space group P6_3/mmc, 2 atoms in the primitive cell, 16.10 Å³ per atom, 4.94 g/cm³", "Neighbours: Ti has 12 Ti (6 at 2.81 and 6 at 2.86 Å) [anticuboctahedron].", "Formation energy: 0.024 eV per atom, from ω-Ti (space group P6/mmm; LDA puts this form 24 meV per atom lower than hcp Ti).", "Magnetism: no moments. No lower state came from starting with parallel or opposed spins.", "Band gap (LDA): none, so it is a metal. The density of states at the Fermi level, averaged over about 0.1 eV, is 0.97 per eV per atom."]}, "run_times": {"this_calculation": ["LDA single point, 7 runs: from 1 s (2 atoms, 2,025 k-points, light settings) to 8 s (4 atoms, 1,152 k-points, spin-polarised, light settings) on 4 vCPUs, summing to 28 s.", "LDA relaxation, 2 runs (2 atoms): 6 s (3,179 k-points, 6 steps) and 10 s (7,935 k-points, 4 steps) on 4 vCPUs (AMD EPYC).", "LDA single point with band energies (2 atoms, 1,764 k-points, bands at 472 k-points): 2 s on 4 vCPUs (AMD EPYC).", "Together these used 3.1 vCPU-minutes."]}}